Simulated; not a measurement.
{"formula": "Ti3O4", "space_group": "Fmm2", "property": "magnetic ground state among collinear orders", "method": {"name": "r²SCAN+U (U = 1.4 eV on Ti)", "program": "dft", "known_error": "On oxides and halides with a U in our tests, it told rightly whether a magnet has a net moment or is an antiferromagnet in 158 of 184, missed measured ordered moments by 0.3 μB on average, and gave an order to 10 of 11 that really have none. Its competing phases and elements may have used one too. Put on one zero, their energies agreed within 0.13 meV per atom in nine of ten, but about one magnetic run in fifty ended in another state."}, "notes": ["The moments are spins alone, and a site's is that within a sphere whose radius is about 0.4 of its atom's shortest bond.", "A label such as Ti1 counts that element's sites, in the structure's order.", "A U can give moments to a compound with one d electron that really has none, as it does the metal SrVO₃, and VO₂, whose ions really pair."], "caution": "Some of these results are doubtful; see the notes after them.", "values": {"magnetic_order": "antiferromagnetic", "kind_of_order_is_decided_in_this_method": true, "net_moment_μB_per_formula_unit": 0.0, "site_moments_μB": {"Ti1": [0.84, -0.84], "Ti2": [0.74, -0.74], "O2": [0.03, -0.03]}, "list_of_orders": [{"order": "spins opposed in half of the Ti1–Ti2 pairs at 2.95 Å, half of the Ti2–Ti2 pairs at 2.98 Å, all at 4.13 Å, all of the Ti1–Ti1 pairs at 4.21 Å and all of the Ti2–Ti2 pairs at 4.21 Å", "energy_meV_per_magnetic_atom": -4.7}, {"order": "the ground state's order (spins opposed in half of the Ti1–Ti2 pairs at 2.95 Å, half of the Ti2–Ti2 pairs at 2.98 Å, none at 4.13 Å, all of the Ti1–Ti1 pairs at 4.21 Å and all of the Ti2–Ti2 pairs at 4.21 Å)", "energy_meV_per_magnetic_atom": -3.6}, {"order": "spins opposed in half of the Ti1–Ti2 pairs at 2.95 Å, all of the Ti2–Ti2 pairs at 2.98 Å, none at 4.13 Å, none of the Ti1–Ti1 pairs at 4.21 Å and none of the Ti2–Ti2 pairs at 4.21 Å", "energy_meV_per_magnetic_atom": -2.6}, {"order": "spins opposed in half of the Ti1–Ti2 pairs at 2.95 Å, all of the Ti2–Ti2 pairs at 2.98 Å, all at 4.13 Å, none of the Ti1–Ti1 pairs at 4.21 Å and none of the Ti2–Ti2 pairs at 4.21 Å", "energy_meV_per_magnetic_atom": 0}]}, "structure": {"cell": {"a": 6.15, "b": 8.242, "c": 5.792}, "sites": [["Ti", "4a", 0, 0, 0], ["Ti", "8b", 0.25, 0.25, 0.237], ["O", "8c", 0, 0.2489, 0.4883], ["O", "8d", 0.2483, 0, 0.7446]], "relaxed_in": "r²SCAN+U (U = 1.4 eV on Ti)", "starting_structure": "a calculated one from the Materials Project"}, "ground_state": {"method": "r²SCAN+U", "program": "dft", "energy_above_hull_meV_per_atom": 65}, "notes_on_the_results": {"notes": ["By their coarse meshes of k-points, the list's energies can be several meV off.", "The crystal's relaxation began in space group I4/mmm with 7 atoms in the primitive cell, and didn't keep that symmetry.", "The lowest calculated mixture of competing phases rests on the fitted energy of Ti, with which that metal's compounds are usually off by 0.1 eV for each of its atoms, and seldom by over 0.3. Alloys and other metal-rich compounds of Ti are left out in r²SCAN+U, and one of them might lower the mixture.", "Spins are opposed in all of the Ti2–Ti2 pairs at 2.90 Å and in none of the Ti1–Ti2 pairs at 2.91 Å. The spins form (001) layers 1.4 to 1.5 Å apart, two up and two down. In the usual tetragonal axes of the undistorted crystal, they are (110) layers. The pairs that O bridges at over 140° are Ti–O–Ti at 4.12 Å (177°), all parallel; and Ti–O–Ti at 4.22 Å (178 to 179°), all opposed.", "This is the lowest state found from ten collinear starts. The list's distances and energies, per Ti, are from rougher runs with fewer k-points, on the structure relaxed from parallel spins. With the two compared states relaxed and with the full k-points, this state lies 30 meV per Ti below the state that parallel spins led to. The order that is lowest in the list ends 8.3 meV per Ti above this one. Some spins of a parallel start turned over by themselves, so there is no relaxed parallel state to compare with. The list leaves out further states, from +21 up.", "This order ends lower than in the list, after a relaxation that strains the crystal by up to 3.3% and shifts atoms by up to 0.05 Å.", "The electrons with a U may settle in several states, and this is the lowest that a search found in this cell. A run that starts from free atoms' orbitals, with high parallel spins, ends instead in a metal. That lies 12 meV per atom above the lowest state that a search of the orbitals finds, with both on a starting guess that a learned potential had relaxed and DFT hadn't."]}}